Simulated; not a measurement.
{"formula": "Nb8In", "space_group": "I4/mmm", "property": "electron–phonon coupling and superconductivity", "method": {"name": "Harmonic phonons and their coupling to the electrons by linear response in r²SCAN, without spin–orbit coupling, and then the isotropic Eliashberg equations, with an assumed μ* of 0.13, the conventional value (arXiv:cond-mat/9604124), which we take at the phonons' root mean square energy", "program": "dft", "known_error": "In our tests on 39 superconductors it gave 0.3 to 5.5 times the measured transition temperature, and typically 1.3 times, on 20 its λ was typically 1.5 times the value inferred from experiment, and a few metals that hardly superconduct, or don't, got transitions of up to 12 K."}, "notes": ["The mesh of phonons stands for a supercell 17 Å wide. The electrons' smearing of 0.4 eV, with which the phonons were calculated, can hide a weak charge-density wave. For the sums over the Fermi surface, the phonons and their coupling were interpolated onto a much denser mesh.", "Our own script gets the gap at 0 K, which is Δ and not 2Δ, from the isotropic transition by Mitrović's fit, the coherence length from that gap, and the penetration depth from λ and the plasma energy, as means over directions for a crystal without defects."], "values": {"electron_phonon_coupling_lambda": 1.0, "lambda_by_the_element_that_moves": {"Nb": 0.88, "In": 0.12}, "three_lowest_branches_share_of_lambda_percent": 26, "most_strongly_coupled_share_of_the_zone_that_gives_half_of_lambda_percent": 43, "superconducting_temperature_K": 9.1, "superconducting_temperature_at_other_mu_star_K": {"0.10": 11, "0.16": 7.4}, "superconducting_temperature_anisotropic_K": 9.7, "superconducting_temperature_by_mcmillans_formula_K": 9.3, "superconducting_temperature_by_allen_and_dynes_formula_K": 9.8, "superconducting_gap_meV": 1.5, "gap_spread_percent": 31, "london_penetration_depth_nm": 62, "coherence_length_nm": 26, "sommerfeld_coefficient_with_phonon_enhancement_mJ_per_K2_per_mol_of_formula_units": 43, "states_of_both_spins_at_fermi_level_per_eV_per_atom": 1.01, "plasma_energy_eV": 4.5, "root_mean_square_fermi_speed_1e6_m_per_s": 0.38, "coupling_weighted_logarithmic_mean_phonon_energy_meV": 14, "coupling_weighted_root_mean_square_phonon_energy_meV": 17, "lambda_times_mean_square_phonon_energy_meV2": 270, "phonon_energy_below_which_half_of_lambda_lies_meV": 15, "highest_phonon_energy_meV": 30}, "structure": {"cell": {"a": 9.907, "c": 3.383}, "sites": [["Nb", "8h", 0.329, 0.329, 0], ["Nb", "8i", 0.3344, 0, 0], ["In", "2a", 0, 0, 0]], "relaxed_in": "r²SCAN", "starting_structure": "a calculated one from the Alexandria database"}, "ground_state": {"method": "r²SCAN", "program": "dft", "energy_above_hull_meV_per_atom": 27, "magnetic_order": "none"}, "notes_on_the_results": {"notes": ["The anisotropic transition temperature is from equations that let the gap vary over the Fermi surface, and follow the density of states away from the Fermi level. At a quarter of that temperature, the middle 90% of the states at the Fermi level have gaps of 1.35 to 1.84 meV, a spread of 31% of their mean.", "With an eighth of the points on the mesh for the Fermi surface, λ comes out within 1%, and the transition 0.1 K higher. The full mesh's density of states is within 3% of the converged one. The phonons' own mesh wasn't refined."]}, "run_times": {"this_property": ["r²SCAN single point, 2 runs (9 atoms): 5 s (81 k-points) and 24 s (648 k-points) on 4 vCPUs (Intel Xeon).", "r²SCAN relaxation (9 atoms, 375 k-points, 2 steps): 8 s on 16 vCPUs (Intel Xeon).", "r²SCAN DFPT electron–phonon coupling with its ground state, Boltzmann resistivity and Eliashberg equations (9 atoms, 192 k-points, 24-point q-mesh, 3,000-point fine k- and q-mesh): 14 min on 60 vCPUs (Intel Xeon).", "Together these used 14 vCPU-hours."]}}